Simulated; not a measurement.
{"formula": "C10H24AlN3", "space_group": "P-1", "property": "effective masses", "method": {"name": "r²SCAN+rVV10 without spin–orbit coupling or phonons, as the bare bands' conductivity masses, averaged over each edge's carriers at 300 K", "program": "The DFT code and BoltzTraP2 26.3.1"}, "notes": ["A carrier's mass is the harmonic mean over directions.", "The distance to the next band is the least at one k-point, among the states within 0.1 eV of the edge.", "A density-of-states mass gives the effective density of states at 300 K, and can lie under the conductivity mass where a band isn't parabolic.", "The remaining notes are on the crystal's structure and ground state.", "In a crystal of molecules, the gap in r²SCAN+rVV10 was typically 35 to 45% narrower than by G₀W₀ in our tests."], "caution": "Some of these results are doubtful; see the notes after them.", "structure": {"cell": {"a": 8.062, "b": 8.855, "c": 9.568, "alpha": 101.24, "beta": 106.2, "gamma": 109.11}, "sites": [["N", "2i", 0.0099, 0.3597, 0.2856], ["N", "2i", 0.0769, 0.863, 0.6008], ["N", "2i", 0.2591, 0.3325, 0.4736], ["H", "2i", 0.0173, 0.6741, 0.9478], ["H", "2i", 0.0559, 0.5363, 0.169], ["H", "2i", 0.0612, 0.6366, 0.4568], ["H", "2i", 0.0706, 0.1467, 0.8616], ["H", "2i", 0.1029, 0.8108, 0.3853], ["H", "2i", 0.1018, 0.9014, 0.8301], ["H", "2i", 0.1435, 0.0788, 0.3723], ["H", "2i", 0.1826, 0.6087, 0.8929], ["H", "2i", 0.1751, 0.3357, 0.8305], ["H", "2i", 0.2157, 0.2802, 0.2427], ["H", "2i", 0.2107, 0.5138, 0.6265], ["H", "2i", 0.2625, 0.8232, 0.7804], ["H", "2i", 0.2857, 0.8075, 0.5372], ["H", "2i", 0.2493, 0.8939, 0.1944], ["H", "2i", 0.2986, 0.4983, 0.3467], ["H", "2i", 0.3614, 0.359, 0.0922], ["H", "2i", 0.3832, 0.4429, 0.7122], ["H", "2i", 0.3875, 0.1716, 0.026], ["H", "2i", 0.4108, 0.9204, 0.1006], ["H", "2i", 0.4325, 0.5815, 0.6053], ["H", "2i", 0.4211, 0.7154, 0.2557], ["H", "2i", 0.4595, 0.076, 0.2697], ["H", "2i", 0.5012, 0.3519, 0.9814], ["H", "2i", 0.5091, 0.1217, 0.5777], ["Al", "2i", 0.2321, 0.1121, 0.6603], ["C", "2i", 0.036, 0.595, 0.854], ["C", "2i", 0.1165, 0.8119, 0.7412], ["C", "2i", 0.1341, 0.7727, 0.4879], ["C", "2i", 0.1333, 0.1678, 0.4644], ["C", "2i", 0.198, 0.2238, 0.8462], ["C", "2i", 0.2041, 0.3709, 0.3333], ["C", "2i", 0.3215, 0.4741, 0.6108], ["C", "2i", 0.3703, 0.2794, 0.9941], ["C", "2i", 0.4005, 0.9396, 0.2139], ["C", "2i", 0.4985, 0.1474, 0.6912]], "relaxed_in": "r²SCAN+rVV10", "starting_structure": "a measured one from the Crystallography Open Database"}, "values": {"electron_mass_mₑ": 1.6, "electron_masses_by_direction_mₑ": {"at 19° from [011]": 0.89, "at 15° from [110]": 1.7, "at 16° from [101]": 4.9}, "electron_density_of_states_mass_mₑ": 2.5, "effective_density_of_conduction_states_at_300_K_per_cm3": 1e+20, "conduction_bottom_at": "Γ", "distance_to_the_next_conduction_band_eV": 0.51, "hole_mass_mₑ": 11, "hole_masses_by_direction_mₑ": {"at 12° from the normal to the bc plane": 6.9, "at 22° from [10−1]": 9.9, "at 16° from b": 31}, "hole_density_of_states_mass_mₑ": 7.0, "effective_density_of_valence_states_at_300_K_per_cm3": 4.6e+20, "valence_top_at": "Γ", "distance_to_the_next_valence_band_eV": 0.06}, "ground_state": {"method": "r²SCAN+rVV10", "program": "dft", "energy_above_hull_meV_per_atom": 193, "magnetic_order": "none"}, "notes_on_the_results": {"notes": ["The remaining notes are on the crystal's structure and ground state.", "Its volume ends 5% smaller than in the measured structure from which it began. The calculation leaves out thermal and zero-point expansion."], "on_the_method": {"known_error": "We have no test on crystals of molecules or on bands as narrow as its holes', whose masses depend strongly on the functional, and whose real carriers often hop as small polarons."}}, "run_times": {"this_property": ["r²SCAN+rVV10 single point with band energies, 6 runs (76 atoms, 18 k-points): from 7 s (bands at 1 k-point) to 61 s (bands at 320 k-points) on 16 vCPUs (AMD EPYC), summing to 3.5 min.", "BoltzTraP2, band interpolation and Boltzmann transport (76 atoms, 6 bands, 580 irreducible k-points): 5 s on 4 vCPUs (AMD EPYC).", "Together these used 57 vCPU-minutes."]}}